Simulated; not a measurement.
{"material": "amorphous Hf₅₉Zr₂₄Al₁₇ oxide", "family": "amorphous high-κ oxides", "design": {"base": "Hf", "second": "Al", "second_percent": 17, "third": "Zr", "third_percent": 24, "fourth": null, "fourth_percent": 0, "nitrogen": 0}, "nominal_atomic_percent": {"Al": 5.83, "Hf": 20.24, "O": 65.69, "Zr": 8.23}, "method": "One cell of this glass, which learned potentials quenched from the melt and DFT then relaxed. One cell's values scatter about the glass's. Springs kept the hot anions from pairing. So fast a quench leaves more disorder than a real glass has, and the composition may really crystallise or unmix. VASP then calculated the cells in r²SCAN+rVV10 at one k-point, without spin. A cell counts as relaxed if no force is over 0.15 eV/Å. A learned potential proposes how the ions follow a strain or a field, and directions in which it slides are pinned. That can leave one cell's modulus a fifth too high. The moduli are Voigt's averages, an upper bound. Neighbours are counted within 1.32 times the cation's usual distance to its three nearest anions, and their means are over the cations. The mean bond length averages each kind of bond's median. The formation energy is from the elements' crystals and molecules, whose runs had their own cutoff and k-meshes, with no correction. The electrons' responses are plain r²SCAN's. The spectrum is of independent electrons on a finer mesh, with the empty bands raised by HSE06's shift. Tauc's line is fitted where α is 30,000 to 200,000 per cm, and no gap is given where it ends well below the cells' lowest transitions. The index is at 633 nm, from ε∞ in a finite field, with that spectrum's dispersion.", "check_against_measurements": {"summary": "Against measurements on dense films and bulk glasses of oxides and oxynitrides, this method's mean error, and its root-mean-square error in a change, were: density 1% low and 5% (45 cases); Young's modulus 18% low and 21% (29 cases); index 1% high and 3% (34 cases); dielectric constant κ 3% low and 37% (76 cases); Tauc gap 13% low and 23% (31 cases, and 1 with no value). Over amorphous materials of all sorts, they were 1% high and 2% for 50 bond lengths, and 1% high and 13% for 53 coordination numbers. No formation energy or thermal conductivity was compared.", "properties": {"density": {"bar": "met", "least_change_taken_as_resolved": "12%"}, "Young's modulus": {"bar": "missed, with an error in a change of 21% (23% among films), against a bar of 11% and 64% for predicting no change", "least_change_taken_as_resolved": "26%"}, "refractive index": {"bar": "missed, with an error in a change of 4.1% among films, against a bar of 3.5% and 19% for predicting no change", "least_change_taken_as_resolved": "7%"}, "dielectric constant κ": {"bar": "missed, with an error in a change of 37% (45% among films), against a bar of 15% and 90% for predicting no change", "least_change_taken_as_resolved": "57%"}, "Tauc gap": {"bar": "missed, with an error in a change of 23%, against a bar of 9% and 39% for predicting no change", "least_change_taken_as_resolved": "26%"}, "mean bond length": {"bar": "missed, with an error in a change of 2.7% among films, against a bar of 2% and 22% for predicting no change", "least_change_taken_as_resolved": "4%"}, "mean coordination number": {"bar": "missed, with an error in a change of 13% (15% among films), against a bar of 10% and 69% for predicting no change", "least_change_taken_as_resolved": "17%"}}}, "atoms_in_the_cell": {"Al": 6, "Hf": 20, "O": 65, "Zr": 8}, "density_g_per_cm3": 7.608, "youngs_modulus_gpa": 153.848, "mean_coordination": 6.147, "mean_bond_length_angstrom": 2.073, "formation_energy_ev_per_atom": -3.632, "static_dielectric_constant": 18.084, "refractive_index": 2.052, "tauc_gap_ev": 5.435, "bulk_modulus_gpa": 120.775, "shear_modulus_gpa": 59.738, "electronic_dielectric_constant": 4.093, "hse06_gap_between_levels_at_gamma_ev": 5.541, "failures": [], "structure_from_the_learned_potential": {"cubic_cell_side_angstrom": 10.642, "positions_angstrom": {"Al": [[1.566, 4.574, 8.136], [0.133, 9.431, 9.991], [1.356, 5.119, 3.44], [7.366, 7.053, 0.885], [0.468, 2.584, 6.714], [4.428, 0.431, 3.696]], "Hf": [[2.493, 9.857, 1.867], [9.928, 7.601, 5.077], [9.72, 6.731, 8.263], [0.546, 2.531, 2.247], [6.918, 6.453, 6.053], [4.891, 9.078, 10.255], [5.726, 2.7, 5.956], [7.384, 1.653, 2.545], [4.736, 10.01, 6.655], [10.014, 10.55, 3.639], [10.637, 2.182, 9.81], [7.702, 9.158, 8.699], [6.439, 1.758, 9.375], [7.159, 9.192, 3.583], [10.606, 7.283, 1.916], [3.576, 4.896, 5.925], [8.375, 3.92, 7.811], [8.81, 3.855, 4.34], [0.864, 10.025, 6.841], [4.408, 4.313, 9.223]], "O": [[3.286, 5.63, 7.894], [6.018, 0.218, 3.046], [4.747, 1.069, 5.303], [2.897, 8.289, 6.277], [4.545, 2.373, 10.113], [3.291, 10.471, 10.344], [2.452, 5.907, 4.609], [9.416, 10.26, 7.725], [9.332, 2.948, 6.202], [6.667, 7.961, 10.189], [7.275, 2.435, 4.6], [3.211, 9.82, 3.856], [4.471, 6.328, 2.893], [9.047, 6.494, 1.036], [0.079, 1.022, 5.757], [3.855, 4.805, 0.497], [1.006, 6.196, 8.69], [9.602, 8.56, 3.145], [5.378, 3.059, 2.338], [8.357, 10.431, 4.86], [0.041, 7.961, 6.922], [6.844, 10.127, 7.108], [0.123, 3.868, 3.804], [10.01, 3.347, 0.791], [8.733, 5.257, 9.305], [4.85, 4.003, 4.681], [7.654, 7.427, 7.722], [3.568, 7.339, 10.05], [4.552, 8.752, 8.258], [2.178, 7.925, 2.765], [6.599, 5.442, 0.98], [2.807, 0.098, 7.066], [2.285, 3.589, 2.741], [7.143, 2.111, 7.393], [2.537, 3.407, 9.056], [9.415, 1.921, 3.259], [0.897, 8.783, 0.808], [10.609, 3.697, 8.215], [4.913, 6.485, 5.744], [8.615, 2.482, 9.295], [4.904, 0.957, 8.073], [7.409, 5.398, 4.292], [1.682, 2.153, 0.49], [9.204, 5.746, 6.468], [0.997, 1.392, 8.108], [10.597, 6.297, 3.762], [6.846, 4.532, 6.656], [8.339, 10.506, 2.332], [10.233, 0.379, 10.341], [6.506, 10.428, 9.887], [0.443, 9.319, 4.951], [5.392, 8.973, 4.897], [1.398, 5.792, 1.7], [9.444, 8.339, 9.533], [6.828, 7.786, 2.345], [3.601, 0.989, 2.228], [4.171, 8.691, 1.444], [0.95, 0.53, 2.56], [4.458, 3.5, 7.278], [7.956, 7.87, 5.047], [1.745, 3.845, 6.433], [1.367, 9.164, 8.74], [7.936, 3.816, 2.458], [7.183, 2.17, 0.625], [6.453, 3.931, 9.309]], "Zr": [[3.242, 6.672, 1.322], [3.613, 7.82, 4.389], [2.659, 7.643, 8.227], [3.603, 2.834, 1.378], [5.977, 4.898, 2.915], [3.043, 1.241, 8.866], [8.502, 0.828, 6.461], [8.066, 4.091, 0.345]]}}, "structure_relaxed_by_dft": {"cubic_cell_side_angstrom": 10.629, "positions_angstrom": {"Al": [[1.565, 4.575, 8.127], [0.137, 9.422, 9.971], [1.351, 5.1, 3.433], [7.351, 7.035, 0.888], [0.475, 2.575, 6.697], [4.417, 0.421, 3.695]], "Hf": [[2.489, 9.854, 1.849], [9.901, 7.589, 5.062], [9.7, 6.729, 8.252], [0.545, 2.525, 2.251], [6.902, 6.445, 6.049], [4.888, 9.065, 10.24], [5.725, 2.696, 5.963], [7.365, 1.655, 2.544], [4.761, 10.026, 6.649], [9.996, 10.533, 3.62], [0.007, 2.192, 9.799], [7.703, 9.152, 8.686], [6.44, 1.767, 9.365], [7.151, 9.177, 3.573], [10.597, 7.274, 1.917], [3.567, 4.885, 5.917], [8.367, 3.916, 7.806], [8.795, 3.845, 4.347], [0.879, 9.997, 6.814], [4.409, 4.319, 9.215]], "O": [[3.267, 5.617, 7.888], [6.008, 0.219, 3.047], [4.739, 1.073, 5.293], [2.821, 8.274, 6.266], [4.542, 2.383, 10.094], [3.295, 10.46, 10.327], [2.445, 5.89, 4.596], [9.404, 10.258, 7.73], [9.334, 2.942, 6.199], [6.665, 7.96, 10.187], [7.279, 2.407, 4.613], [3.197, 9.804, 3.842], [4.459, 6.321, 2.899], [9.032, 6.474, 1.041], [0.083, 1.012, 5.746], [3.852, 4.796, 0.506], [0.997, 6.194, 8.668], [9.566, 8.539, 3.138], [5.38, 3.041, 2.342], [8.352, 10.397, 4.849], [10.618, 7.982, 6.913], [6.848, 10.128, 7.094], [0.121, 3.856, 3.812], [10.003, 3.342, 0.799], [8.734, 5.251, 9.301], [4.854, 3.999, 4.681], [7.632, 7.413, 7.723], [3.583, 7.328, 10.034], [4.544, 8.749, 8.235], [2.16, 7.913, 2.754], [6.583, 5.428, 0.969], [2.819, 0.099, 7.055], [2.283, 3.581, 2.747], [7.152, 2.114, 7.391], [2.531, 3.402, 9.046], [9.407, 1.916, 3.257], [0.898, 8.769, 0.799], [10.602, 3.69, 8.204], [4.895, 6.484, 5.766], [8.614, 2.484, 9.299], [4.913, 0.988, 8.043], [7.4, 5.393, 4.289], [1.688, 2.145, 0.497], [9.182, 5.746, 6.46], [0.997, 1.385, 8.088], [10.587, 6.284, 3.754], [6.851, 4.513, 6.625], [8.321, 10.488, 2.318], [10.239, 0.385, 10.332], [6.493, 10.421, 9.851], [0.437, 9.299, 4.924], [5.371, 8.971, 4.895], [1.39, 5.775, 1.692], [9.433, 8.331, 9.529], [6.807, 7.752, 2.351], [3.602, 0.982, 2.224], [4.164, 8.674, 1.44], [0.953, 0.524, 2.555], [4.46, 3.512, 7.275], [7.925, 7.862, 5.045], [1.746, 3.841, 6.424], [1.37, 9.155, 8.724], [7.919, 3.806, 2.469], [7.172, 2.173, 0.622], [6.451, 3.932, 9.277]], "Zr": [[3.242, 6.659, 1.325], [3.58, 7.814, 4.395], [2.667, 7.629, 8.218], [3.6, 2.823, 1.373], [5.968, 4.893, 2.915], [3.042, 1.245, 8.845], [8.502, 0.825, 6.443], [8.068, 4.09, 0.349]]}}, "run_times": ["melt and quench on the learned potential PET-MAD-S 1.6 (with VASP's single points, to correct its pressure), 6 runs (97 to 99 atoms): 3,687 to 8,192 s each on 4 vCPUs (AMD EPYC, Intel Xeon).", "r²SCAN+rVV10 relaxation in VASP, 6 runs (97 to 99 atoms): 300 to 672 s each on 16 vCPUs (AMD EPYC, Intel Xeon).", "r²SCAN response to a field in VASP, 4 runs (99 atoms): 1,067 to 2,397 s each on 16 vCPUs (AMD EPYC, Intel Xeon).", "r²SCAN+rVV10 force constants in VASP, 4 runs (99 atoms): 505 to 937 s each on 16 vCPUs (AMD EPYC, Intel Xeon).", "r²SCAN+rVV10 elastic constants in VASP, 6 runs (97 to 99 atoms): 1,021 to 1,464 s each on 16 vCPUs (AMD EPYC, Intel Xeon).", "HSE06 levels in VASP, 4 runs (99 atoms): 231 to 300 s each on 16 vCPUs (AMD EPYC).", "r²SCAN optical spectrum in VASP, 4 runs (99 atoms): 561 to 799 s each on 16 vCPUs (AMD EPYC, Intel Xeon)."]}